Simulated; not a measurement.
{"formula": "Li4CaAs2", "space_group": "R-3m", "property": "Bader charges", "method": {"name": "r²SCAN, with Bader's analysis of the density", "program": "our DFT code", "known_error": "In our tests on over 100 crystals, our DFT code's and VASP's mean charges of an element differed by 0.01 e in the median, and by about 0.3 e at most, in perchlorates, where our DFT code's match a calculation with all the electrons."}, "notes": ["A Bader charge is not an oxidation state: in a salt it's usually smaller, and in an alloy it also counts how the atoms share the space.", "Our own script averages the atoms' charges, and gives any maximum of the density on a bond between two like atoms of a non-metal or metalloid to those atoms.", "The remaining notes are on the crystal's structure and ground state.", "The gap in r²SCAN is typically 20 to 30% too narrow, by our tests."], "structure": {"cell": {"a": 4.34, "c": 23.078}, "sites": [["Li", "6c", 0, 0, 0.1367], ["Li", "6c", 0, 0, 0.4229], ["Ca", "3a", 0, 0, 0], ["As", "6c", 0, 0, 0.2506]], "relaxed_in": "r²SCAN", "starting_structure": "a calculated one, made by putting other elements into a structure from the Materials Project or the Crystallography Open Database and relaxing it with the learned potential PET-OMat"}, "values": {"mean_charges_e": {"Li": 0.85, "Ca": 1.43, "As": -2.42}, "mean_basin_volumes_Å3": {"Li": 3.8, "Ca": 14.8, "As": 47.8}}, "ground_state": {"method": "r²SCAN", "program": "our DFT code", "energy_above_hull_meV_per_atom": 6, "magnetic_order": "none"}, "run_times": {"this_property": ["Our DFT code, r²SCAN single point with Bader charges (7 atoms, 338 k-points): 14 s on 4 vCPUs (Intel Xeon)."]}}